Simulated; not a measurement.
{"formula": "Na3AuO2", "space_group": "P4_2/mnm", "property": "large polarons", "method": {"name": "r²SCAN, by Fröhlich's model and Feynman's solution of it, from the band masses, the Born charges and the vibrations at Γ", "program": "dft", "known_error": "In our tests on six simple semiconductors and halides, the electrons' coupling lay within 20% of the value that follows from measurements in five (listed by Devreese, arXiv:cond-mat/0004497) and was half of it in CuCl (whose measured phonon we took from memory), and holes, edges of d or f bands and compounds of Pb, Bi or Po weren't tested."}, "notes": ["Spin–orbit coupling is left out. Where an edge is made of the levels of Au, other than s levels, it can change that carrier's mass severalfold, and the other values change with the mass.", "Masses are in electron masses, at the polar phonons' energy from each band edge, and α is the Fröhlich coupling. The model leaves out short-range forces, which can trap a carrier whatever its α.", "The remaining notes are on the crystal's structure and ground state.", "In our tests on compounds of Rh, Ir, Pd, Pt or Au with oxygen or a halogen, the gap in r²SCAN was typically 30 to 50% narrower than HSE06's, which may itself be too wide."], "caution": "Some of these results are doubtful; see the notes after them.", "values": {"electron_frohlich_coupling": 4.57, "electron_polaron_binding_meV": 162, "electron_polaron_mass_m_e": 4.7, "hole_frohlich_coupling": 7.81, "hole_polaron_binding_meV": null, "hole_polaron_mass_m_e": null, "mean_longitudinal_polar_phonon_meV": 33}, "structure": {"cell": {"a": 9.655, "c": 4.566}, "sites": [["Na", "4f", 0.1561, 0.1561, 0], ["Na", "8i", 0.1507, 0.4857, 0], ["Au", "4g", 0.1672, 0.8328, 0], ["O", "8i", 0.0167, 0.6898, 0]], "relaxed_in": "r²SCAN", "starting_structure": "a calculated one from the Materials Project"}, "ground_state": {"method": "r²SCAN", "program": "dft", "energy_above_hull_meV_per_atom": 0, "magnetic_order": "none"}, "notes_on_the_results": {"notes": ["ε∞ is 3.16 and ε₀ is 7.08, and 1/ε∞ − 1/ε₀, as a mean over directions, is 0.175. The longitudinal polar modes that screen most lie between 14 and 76 meV. One mean stands for them only roughly.", "Electrons, at Γ: the conductivity mass is 1.5, and α uses ⟨√m⟩² = 1.5. Summed over the polar modes, α is 4.57, and with a mean phonon of 33 meV the length √(ħ/2mω) is 8.8 Å. The polaron is bound by 162 meV, and its mass is 4.7.", "Holes, at Γ: the conductivity mass is 4.3, and α uses ⟨√m⟩² = 4.4. Summed over the polar modes, α is 7.81, and with a mean phonon of 33 meV the length √(ħ/2mω) is 5.1 Å. The polaron is bound by 311 meV, and its mass is 120. The polaron's binding and mass count as no value, since so strongly coupled a carrier may well trap itself and hop, which a large polaron's model doesn't describe."]}, "run_times": {"this_property": ["r²SCAN DFPT Γ-point phonons, permittivity and Born charges with their ground state (24 atoms, 32 k-points, further k-points of its own for the field's response): 72 s on 16 vCPUs (AMD EPYC).", "r²SCAN single point with band energies (24 atoms, 24 k-points, bands at 49 k-points): 14 s on 16 vCPUs (AMD EPYC).", "r²SCAN single point with band energies, 4 runs (24 atoms, 24 k-points): from 10 s (bands at 4 k-points) to 14 s (bands at 6 k-points) on 4 vCPUs (AMD EPYC), summing to 50 s.", "Together these used 26 vCPU-minutes."]}}